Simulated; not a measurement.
{"formula": "Sr3SnO", "space_group": "Pm-3m", "property": "surface energy and work function", "of": {"face": "(1 0 0)", "termination": "half a plane of Sr2O, with SrSn at 2.56 Å beneath it as cut"}, "method": {"name": "r²SCAN+rVV10 on a slab", "program": "dft", "known_error": "In our r²SCAN tests, work functions were 0.2 eV too low on average and up to 0.7 (37 faces of 16 crystals), and five elements' mean surface energies within 21% of measurement; compounds' are untested."}, "notes": ["The surface stress is rough: in our test on one face of a metal, it went from 0.8 to 1.9 N/m with the mesh and the thickness.", "The cut leaves half of one plane on each side, and a face that ends in a whole plane can have very different values.", "The cut breaks 15.2 Sr–Sn (3.62 Å) and 7.6 Sr–O (2.56 Å) bonds per nm², for the two new faces together.", "The slab is bare and stoichiometric. A learned potential (PET-OMat) chose its cut and starting positions, from which r²SCAN+rVV10 relaxed it. A reconstruction may have been missed, and no other thickness was tried.", "The values leave out spin–orbit coupling."], "caution": "The crystal's structure or ground state is in some doubt; see the notes after the results.", "structure": {"cell": {"a": 5.122}, "sites": [["Sr", "3c", 0, 0.5, 0.5], ["Sn", "1a", 0, 0, 0], ["O", "1b", 0.5, 0.5, 0.5]], "relaxed_in": "r²SCAN+rVV10", "starting_structure": "a calculated one from the Materials Project", "slab": {"atoms": 30, "thickness_A": 15.4, "surface_cell": {"a": 5.12, "b": 10.24, "gamma": 90.0}}}, "values": {"surface_energy_J_per_m2": 0.97, "work_function_eV": 1.93, "tensile_surface_stress_averaged_over_directions_N_per_m": 0.7, "outer_atoms_move_out_from_slab_middle_A": {"Sr": -0.19, "O": -0.2}}, "ground_state": {"method": "r²SCAN+rVV10", "program": "dft", "energy_above_hull_meV_per_atom": 0, "magnetic_order": "none"}, "notes_on_the_results": {"notes": ["Another cut of this face gives 0.98 J/m², as the mean of its two sides.", "The remaining notes are on the crystal's structure and ground state.", "The ground state's bands, in r²SCAN+rVV10, touch or overlap only slightly, and that functional can close a real gap."]}, "run_times": {"this_property": ["The learned potential PET-OMat, first guess at the structure, which DFT may not use (5 atoms): 10 s on 4 vCPUs (AMD EPYC).", "The learned potential PET-OMat, screening and relaxations of candidate slabs, 3 runs (at most 112 atoms): from 39 s (1 face) to 72 s (7 faces) on 16 vCPUs, summing to 2.6 min.", "r²SCAN+rVV10 relaxation in a fixed cell, 5 runs (cell with vacuum): from 97 s (25 atoms, 25 k-points, 5 steps) to 7.4 min (30 atoms, 32 k-points, 6 steps) on 16 vCPUs (AMD EPYC), summing to 19 min.", "r²SCAN+rVV10 single point, 7 runs: from 13 s (10 atoms, 858 k-points) to 2.6 min (30 atoms, 66 k-points, cell with vacuum) on 16 vCPUs, summing to 9.5 min.", "r²SCAN+rVV10 single point, 3 runs (5 atoms): from 22 s (1,573 k-points) to 67 s (1,584 k-points) on 4 vCPUs, summing to 2.1 min.", "r²SCAN+rVV10 single point with band energies (50 atoms, 40 k-points, bands at 14 k-points, cell with vacuum): 4.4 min on 16 vCPUs (AMD EPYC).", "Together these used 9.5 vCPU-hours.", "These runs were for 5 cuts of its faces together."]}}